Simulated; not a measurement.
{"formula": "ScPt2Ge", "space_group": "Cmcm", "property": "relaxed structure and formation energy", "method": {"name": "r²SCAN", "program": "our DFT code", "known_error": "On alloys and other crystals with few anions or none in our tests, it missed measured formation enthalpies by 0.05 eV per atom and volumes by 1.5% on average. Its competing phases and elements may have used any of our builds. Put on one zero, their energies agreed within 0.13 meV per atom in nine of ten, but about one magnetic run in fifty ended in another state."}, "notes": ["A learned potential took the relaxation's first steps, and DFT finished it. No distortion of lower symmetry was looked for, except any that an order of spins or orbitals brings, so the crystal may be unstable against one.", "The values with spin–orbit coupling rest on a further run, with no atom moved. All the others leave it out. In our tests on six compounds, our DFT code and VASP differed by 0.01 eV per atom on average in the coupling's effect on the formation energy.", "The hull is built from a list of measured and predicted phases of these elements, in the same method. Most of those were relaxed by a learned potential and then loosely by DFT, which in a few left the potential's cell as it was.", "In our tests the cohesive energies of 22 transition metals missed by 0.4 eV per atom on average, and a compound carries its elements' errors in proportion.", "The states at the Fermi level are averaged over about 0.1 eV.", "The formation energy is relative to hcp Sc (ferromagnetic in r²SCAN, unlike the real metal; the moments lower that metal by about 40 meV per Sc atom), fcc Pt and diamond Ge.", "Our list of phases has no other structure of this formula, so none was compared."], "structure": {"cell": {"a": 3.649, "b": 10.269, "c": 7.103}, "sites": [["Sc", "4c", 0, 0.0389, 0.25], ["Pt", "8f", 0, 0.369, 0.0496], ["Ge", "4c", 0, 0.7596, 0.25]], "relaxed_in": "r²SCAN", "before_relaxation": {"source": "a calculated one from the Open Quantum Materials Database", "space_group": "Cmcm", "cell": {"a": 3.647, "b": 10.388, "c": 7.162}, "sites": [["Sc", "4c", 0, 0.0385, 0.25], ["Pt", "8f", 0, 0.37, 0.0494], ["Ge", "4c", 0, 0.7593, 0.25]]}}, "values": {"formation_energy_eV_per_atom": -1.044, "energy_above_hull_meV_per_atom": 0, "cohesive_energy_eV_per_atom": 5.86, "band_gap_eV": 0.0, "states_at_fermi_level_per_eV_per_atom": 0.28, "unenhanced_sommerfeld_coefficient_mJ_per_K2_per_mol_of_atoms": 0.65, "density_g_per_cm3": 12.67, "volume_Å3_per_atom": 16.64, "magnetic_order": "none", "formation_energy_with_spin_orbit_eV_per_atom": -1.016, "band_gap_with_spin_orbit_eV": 0.0, "states_at_fermi_level_with_spin_orbit_per_eV_per_atom": 0.28, "dimensions_of_bonding": 3, "is_polar": false, "nearest_neighbours_Å": {"Pt–Ge": 2.5, "Sc–Ge": 2.87}, "neighbours": {"Sc": "3 Ge (1 at 2.87 and 2 at 2.91 Å), 8 Pt (4 at 2.90 and 4 at 2.96 Å) and 4 Sc (2 at 3.64 and 2 at 3.65 Å)", "Pt": "3 Ge (1 at 2.50 and 2 at 2.57 Å), 4 Pt (1 at 2.78, 1 at 2.85 and 2 at 3.13 Å) and 4 Sc (2 at 2.90 and 2 at 2.96 Å)", "Ge": "6 Pt (2 at 2.50 and 4 at 2.57 Å) and 3 Sc (1 at 2.87 and 2 at 2.91 Å)"}, "shortest_distances_of_other_pairs_Å": {"Ge–Ge": 3.65}, "lowest_mixture_of_other_formulas": [{"formula": "Sc2Pt3Ge2", "space_group": "Pbam", "share_of_atoms": 0.75, "formation_energy_eV_per_atom": -1.091, "structure_is_by_analogy": true}, {"formula": "ScPt5Ge", "space_group": "P4/mmm", "share_of_atoms": 0.25, "formation_energy_eV_per_atom": -0.874, "structure_is_from": "Alexandria"}], "energy_above_that_mixture_meV_per_atom": -7}, "notes_on_the_results": {"notes": ["The relaxed crystal is itself among the listed phases, one built by analogy with a form of ScPt₂Si.", "No lower state came from starting with parallel spins.", "Its electrons could fill whole bands, but these overlap the next by at least 1.97 eV."]}, "run_times": {"relaxation_and_ground_state": ["The learned potential PET-MAD, first guess at the structure, which DFT may not use (8 atoms): 14 s on 4 vCPUs (Intel Xeon).", "Our DFT code, r²SCAN single point, 5 runs (8 atoms): from 9 s (240 k-points, light settings) to 26 s (750 k-points) on 4 vCPUs (AMD EPYC), summing to 81 s.", "Our DFT code, r²SCAN relaxation (8 atoms, 300 k-points, 7 steps): 8 s on 16 vCPUs (AMD EPYC).", "Our DFT code, r²SCAN single point with band energies (8 atoms, 384 k-points, bands at 295 k-points): 14 s on 16 vCPUs (AMD EPYC).", "Our DFT code, r²SCAN single point with density of states (8 atoms, 144 k-points, 1,152-point k-mesh for the density of states): 19 s on 4 vCPUs (AMD EPYC).", "Our DFT code, r²SCAN+SOC single point with density of states (8 atoms, 144 k-points, 1,152-point k-mesh for the density of states): 22 s on 16 vCPUs (AMD EPYC).", "Together these used 19 vCPU-minutes."]}}